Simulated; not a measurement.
{"formula": "K2PbO2", "space_group": "P-1", "property": "Bader charges", "method": {"name": "r²SCAN, with Bader's analysis of the density", "program": "our DFT code", "known_error": "In our tests on over 100 crystals, our DFT code's and VASP's mean charges of an element differed by 0.01 e in the median, and by about 0.3 e at most, in perchlorates, where our DFT code's match a calculation with all the electrons."}, "notes": ["A Bader charge is not an oxidation state: in a salt it's usually smaller, and in an alloy it also counts how the atoms share the space.", "Our own script averages the atoms' charges, and gives any maximum of the density on a bond between two like atoms of a non-metal or metalloid to those atoms.", "The values leave out spin–orbit coupling.", "The remaining notes are on the crystal's structure and ground state.", "The gap in r²SCAN is typically 20 to 30% too narrow, by our tests."], "structure": {"cell": {"a": 7.316, "b": 7.525, "c": 9.96, "alpha": 84.86, "beta": 70.05, "gamma": 61.23}, "sites": [["K", "2i", 0.0669, 0.452, 0.1681], ["K", "2i", 0.0793, 0.9269, 0.1736], ["K", "2i", 0.2342, 0.2736, 0.4949], ["K", "2i", 0.3956, 0.568, 0.8617], ["Pb", "2i", 0.2975, 0.7163, 0.475], ["Pb", "2i", 0.3992, 0.0598, 0.8668], ["O", "2i", 0.0568, 0.2176, 0.9857], ["O", "2i", 0.191, 0.5984, 0.3489], ["O", "2i", 0.3369, 0.4801, 0.6306], ["O", "2i", 0.4983, 0.7992, 0.0072]], "relaxed_in": "r²SCAN", "starting_structure": "a calculated one from the Materials Project"}, "values": {"mean_charges_e": {"K": 0.81, "Pb": 0.98, "O": -1.3}, "mean_basin_volumes_Å3": {"K": 21.3, "Pb": 33.9, "O": 18.0}}, "ground_state": {"method": "r²SCAN", "program": "our DFT code", "energy_above_hull_meV_per_atom": 0, "magnetic_order": "none"}, "run_times": {"this_property": ["Our DFT code, r²SCAN single point with Bader charges (20 atoms, 100 k-points): 20 s on 16 vCPUs (AMD EPYC)."]}}